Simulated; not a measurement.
{"reaction": "SbMe2(NHMe) → SbMe2 + NHMe", "what": "Loss of NHMe from dimethyl(methylamido)antimony as a radical, in the gas", "ligands": {"Me": "methyl", "NHMe": "methylamido"}, "about": "Each species is calculated as one uncharged molecule in vacuum, in its lowest form found, whatever its form in a real solid, liquid or vapour. Molecules are chosen to fill series, and some have never been made.", "series": ["Loss of NHMe from MMe2(NHMe) as a radical, in the gas", "Loss of X from SbMe2X as a radical, in the gas", "Loss of NHMe from Sb(NHMe)Z2 as a radical, in the gas"], "method": {"program": "The DFT code, in Gaussian basis sets, with all electrons and scalar relativity (X2C).", "structures": "Shapes, conformers and spins were searched with the learned potential OrbMol-v2. The lowest few of each spin were then relaxed in PBE0-D3(BJ), which also gave the harmonic vibrations. That used x2c-TZVPPall on C and H, and the energies' basis on other atoms.", "energies": "Single points on those structures, each with a search for lower electronic states, in x2c-TZVPPall (quadruple zeta from K on) with added diffuse functions, and with no counterpoise correction. Open shells are unrestricted, and so is a singlet where that lowers it. Each species has the spin that is lowest in ωB97M-V, which is the main method. ωB97M(2) is a double hybrid.", "CCSD(T)": "On restricted Hartree–Fock orbitals, in x2c-TZVPPall, plus MP2's change on going to x2c-QZVPPall with added diffuse functions. Hf to Hg instead have cc-pwCVTZ-PP and cc-pwCVQZ-PP, with core potentials. The valence is correlated, with any shells just under it, and the rest is frozen. It isn't extrapolated to a complete basis.", "thermal_terms": "An ideal gas at 1 bar, of rigid rotors with PBE0-D3(BJ)'s unscaled harmonic vibrations. The entropy of modes under about 100 cm⁻¹ is damped by Grimme's formula. Only one conformer counts, so entropies and free energies of floppy molecules are rough. All the methods share these terms, and the spin–orbit shift.", "charges_and_bond_orders": "Intrinsic charges and spin populations come from the DFT code's own form of intrinsic atomic orbitals, and bond orders are Wiberg–Mayer indices in similar orbitals.", "spin_orbit_coupling": "Its shift is that of self-consistent two-component PBE0, in a triple-zeta basis with spin–orbit core potentials on heavy atoms. A light degenerate radical has its first-order lowering instead, and a free F, Cl or Br atom has its hydride's shift plus that lowering (an atom's from the DFT code's built-in PBE atom)."}, "check_against_measurements": "This reaction counts as unchecked, as the check had too few cases like it. On 36 measured main-group bond enthalpies (nearly all to H, halogens or alkyls, and none of them to Ga or In), ωB97M-V is off by a mean of 10 kJ/mol (3.1%), and passes the marks that were set beforehand.", "check_of_the_search": "Of 139 random reactions that were searched again, with 2.5 times the effort and other random starts, 0 of 263 species and 2 of 32 saddles came out over 4 kJ/mol lower. The largest fall in a barrier was 41 kJ/mol (13%). The reaction enthalpies moved by a mean of 0.1 kJ/mol (0.04%). That leaves out 1 whose repeat hadn't ended.", "products_less_reactants": {"enthalpy_at_298_K_kJ_per_mol": {"ωB97M-V": 244.7, "PBE0-D3(BJ)": 235.8, "r²SCAN-D4": 224.4, "ωB97M(2)": 254.1, "CCSD(T)": 248.3}, "agreement": "The 5 values agree on its sign. They span 30 kJ/mol, or 12% of ωB97M-V's.", "its_parts_kJ_per_mol": {"ωB97M-V electronic energy": 258.2, "spin–orbit shift": -1.0, "PBE0-D3(BJ) zero-point energy": -15.0, "heating to 298 K": 2.5}, "PBE0-D3(BJ)_entropy_at_298_K_J_per_mol_K": 172, "ωB97M-V_Gibbs_energy_at_1_bar_kJ_per_mol": {"298 K": 194, "500 K": 158, "700 K": 124}, "D3(BJ)_dispersion's_part_of_PBE0's_value_kJ_per_mol": 12.0}, "the_broken_bond_in_PBE0-D3(BJ)": {"ligand": "NHMe", "distances_Å": {"Sb–N": 2.035}, "bond_order": 0.87, "relaxed_force_constant_N_per_m": 244, "ligand's_intrinsic_charge_e": -0.36, "ligand's_Bader_charge_e": -0.53, "electronic_energy_to_part_the_unrelaxed_fragments_kJ_per_mol": 253, "their_relaxation_afterwards_kJ_per_mol": {"the rest": -1, "the ligand": -4}}, "ceilings_on_the_rate": {"method": "A rough ceiling, as no path was searched: the equilibrium constant, times the rate at which the two products would rejoin if every collision of hard spheres 5 Å across did so, and at most kT/h. A barrier to rejoining, a change of spin or the need to line up makes the real rate lower, perhaps by powers of ten. It's the forward rate alone, in the high-pressure limit, so a small molecule at a reactor's pressure can be far slower, and a surface far faster. The rates aren't checked against measurements, and an error of 10 kJ/mol changes one 8-fold at 300 °C. The methods share their entropies, whose error can be tenfold too, and isn't in the spread.", "200 °C": {"log10_of_the_rate_per_s": {"ωB97M-V": -8.1, "PBE0-D3(BJ)": -7.1, "r²SCAN-D4": -5.9, "ωB97M(2)": -9.1, "CCSD(T)": -8.5}, "spread_across_methods_in_powers_of_ten": 3.3, "in_ωB97M-V": {"set_by": "the products' parting", "ΔH_kJ_per_mol": 243, "log10_of_the_prefactor_of_exp(−ΔH/RT)_per_s": 18.7}}, "300 °C": {"log10_of_the_rate_per_s": {"ωB97M-V": -3.4, "PBE0-D3(BJ)": -2.6, "r²SCAN-D4": -1.6, "ωB97M(2)": -4.3, "CCSD(T)": -3.8}, "spread_across_methods_in_powers_of_ten": 2.7, "in_ωB97M-V": {"set_by": "the products' parting", "ΔH_kJ_per_mol": 242, "log10_of_the_prefactor_of_exp(−ΔH/RT)_per_s": 18.6}}, "400 °C": {"log10_of_the_rate_per_s": {"ωB97M-V": -0.2, "PBE0-D3(BJ)": 0.5, "r²SCAN-D4": 1.4, "ωB97M(2)": -0.9, "CCSD(T)": -0.5}, "spread_across_methods_in_powers_of_ten": 2.3, "in_ωB97M-V": {"set_by": "the products' parting", "ΔH_kJ_per_mol": 241, "log10_of_the_prefactor_of_exp(−ΔH/RT)_per_s": 18.5}}}, "species": [{"species": "SbMe2(NHMe)", "name": "dimethyl(methylamido)antimony", "formula": "C3H10NSb", "spin": "singlet", "starts_relaxed": {"by the learned potential": 24, "by DFT, until clearly higher": 2}, "in_PBE0-D3(BJ)": {"bonds_to_the_centre": [{"ligand": "Me", "count": 1, "distances_Å": {"Sb–C": 2.15}, "bond_order": 0.93, "relaxed_force_constant_N_per_m": 211, "ligand's_intrinsic_charge_e": -0.25}, {"ligand": "Me", "count": 1, "distances_Å": {"Sb–C": 2.16}, "bond_order": 0.91, "relaxed_force_constant_N_per_m": 201, "ligand's_intrinsic_charge_e": -0.27}, {"ligand": "NHMe", "count": 1, "distances_Å": {"Sb–N": 2.035}, "bond_order": 0.87, "relaxed_force_constant_N_per_m": 244, "ligand's_intrinsic_charge_e": -0.36}], "angles_degrees": {"C–Sb–C": [94], "C–Sb–N": [95, 100]}, "centre's_charge_e": {"intrinsic": 0.88, "Bader": 1.26}, "dipole_moment_D": 0.89, "highest_filled_level_eV": -6.37, "orbital_gap_eV": 6.09, "zero_point_energy_kJ_per_mol": 331.2, "entropy_at_298_K_J_per_mol_K": 395, "strongest_harmonic_infrared_bands_[cm⁻¹,km/mol]": [[469, 78], [515, 28], [1116, 74], [2987, 80], [3058, 62]], "atoms_Å": "Sb 0.000 0.000 0.000; C 1.284 0.690 -1.580; H 0.675 1.016 -2.424; H 1.893 1.526 -1.238; H 1.931 -0.125 -1.902; C -0.688 1.989 0.489; H 0.156 2.672 0.589; H -1.257 1.974 1.419; H -1.338 2.341 -0.313; C 2.230 0.961 1.849; N 1.496 -0.189 1.365; H 1.645 1.653 2.470; H 2.620 1.532 1.003; H 3.096 0.638 2.435; H 1.220 -0.798 2.122"}}, {"species": "SbMe2", "name": "dimethylantimony", "formula": "C2H6Sb", "spin": "doublet", "⟨S²⟩_in_ωB97M-V": 0.754, "starts_relaxed": {"by the learned potential": 16, "by DFT, until clearly higher": 1}, "in_PBE0-D3(BJ)": {"bonds_to_the_centre": [{"ligand": "Me", "count": 2, "distances_Å": {"Sb–C": 2.16}, "bond_order": 0.97, "relaxed_force_constant_N_per_m": 205, "ligand's_intrinsic_charge_e": -0.23}], "angles_degrees": {"C–Sb–C": [93]}, "centre's_charge_e": {"intrinsic": 0.46, "Bader": 0.7}, "centre's_intrinsic_spin_population": 1.01, "dipole_moment_D": 0.82, "highest_filled_level_eV": -5.53, "orbital_gap_eV": 3.17, "zero_point_energy_kJ_per_mol": 187.7, "entropy_at_298_K_J_per_mol_K": 322, "strongest_harmonic_infrared_bands_[cm⁻¹,km/mol]": [[522, 40], [838, 24], [1455, 16], [3054, 23], [3163, 12]], "atoms_Å": "Sb 0.000 0.000 0.000; C 1.793 -0.312 -1.163; H 2.605 0.291 -0.754; H 2.077 -1.364 -1.120; H 1.621 -0.027 -2.200; C 0.912 -0.697 1.830; H 0.193 -0.646 2.646; H 1.244 -1.728 1.705; H 1.774 -0.073 2.070"}}, {"species": "NHMe", "name": "methylaminyl radical", "formula": "CH4N", "smiles": "C[NH]", "spin": "doublet", "⟨S²⟩_in_ωB97M-V": 0.754}], "run_times": ["search over shapes, conformers and spins, with the learned potential OrbMol-v2, 3 runs (6 to 15 atoms): 15 to 69 s each on 4 vCPUs (AMD EPYC).", "PBE0-D3(BJ) relaxations and vibrations, in the DFT code (15 atoms): 113 s on 8 vCPUs (AMD EPYC).", "single points in four functionals, with PBE0's charges and bond orders, in the DFT code (15 atoms): 73 s on 8 vCPUs (AMD EPYC).", "PBE0-D3(BJ) relaxations and vibrations, in the DFT code, 2 runs (6 to 9 atoms): 23 to 82 s each on 4 vCPUs (AMD EPYC).", "single points in four functionals, with PBE0's charges and bond orders, in the DFT code, 2 runs (6 to 9 atoms): 20 to 71 s each on 4 vCPUs (AMD EPYC).", "PBE0 single points without and with spin–orbit coupling, in the DFT code, 3 runs (6 to 15 atoms): 8 to 20 s each on 4 vCPUs (AMD EPYC).", "CCSD(T) in a triple-zeta basis, and MP2 in a quadruple-zeta one, in the DFT code (15 atoms): 67 s on 16 vCPUs (AMD EPYC).", "CCSD(T) in a triple-zeta basis, and MP2 in a quadruple-zeta one, in the DFT code (9 atoms): 71 s on 8 vCPUs (Intel Xeon).", "CCSD(T) in a triple-zeta basis, and MP2 in a quadruple-zeta one, in the DFT code (6 atoms): 11 s on 4 vCPUs (AMD EPYC).", "PBE0-D3(BJ) single points of the two unrelaxed fragments, in the DFT code (9 atoms): 8 s on 4 vCPUs (AMD EPYC)."]}